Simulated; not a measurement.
{"fragment": "CH3I", "formula": "CH3I", "face": "CoSi₂(110)", "about": "Part of a network of reactions for the thermal atomic layer deposition of CoSi2 on itself. The slab was cut from the crystal at rev-vdW-DF2's lattice (a = 5.349 Å), and is 7.6 Å thick, with its lowest 60% of atoms held and Co and Si outermost. In rev-vdW-DF2 its surface energy is 16% above that of the lowest face that was tried, (111), at chemical potentials midway between those of the film's equilibria with its two neighbouring solids. In rev-vdW-DF2's tests of this slab with Cl, CO and an adatom, a finer k-mesh than the energies' moved an energy of adsorption by up to 0.03 eV (1.8%), a wider cell (where the site was the same) by 0.02 eV (1.3%), and more held layers by 0.03 eV (1.8%), where the percentages are of those energies' mean size.", "method": "Plane-wave PAW DFT. rev-vdW-DF2 made the structures and vibrations, from starts that learned potentials proposed, and r²SCAN+rVV10, optB88-vdW and RPBE are single points on those structures. optB88-vdW is close kin to rev-vdW-DF2, so their agreement shows little, and RPBE has no dispersion, so it binds large fragments too weakly. A star marks what is adsorbed. Each fragment is alone in its cell on a clean face, where a film that grows is crowded and rough. Energies are electronic, with no zero-point energy unless they say so. The slab is Co30Si60, with its lowest 54 atoms held, in a cell of 1.21 nm² by 25 Å, with a dipole correction. Its k-mesh is 2×2 shifted for structures and 3×3 shifted for energies, which are extrapolated from a Gaussian smearing of 0.2 eV. Each energy had a search for lower electronic states. rev-vdW-DF2's also tested for a magnet, and the other methods have spin only where it found one. Free molecules and solids were relaxed in rev-vdW-DF2 too, in cells and meshes of their own, and each method has one cutoff for them and the slab. Atoms count as bonded within 1.22 times the sum of their covalent radii plus 0.1 Å, and hollows of different stacking aren't told apart. Wavenumbers are with the slab held still, so by the reduced mass the stretch of a bond to one of its atoms is too low, by up to about half where that atom is much the lighter.", "search": "The learned potential PET-MAD relaxed 40 starts, which were made by docking it at random sites. It then tried 16 changes to the lowest. Another learned potential relaxed 96 more starts. DFT relaxed 5 of the proposed structures.", "known_errors": ["Against 9 binding energies of H, O and small molecules on Ru, Rh and Ir, derived from measurements, the mean absolute error was 0.33 eV (29% of the mean size) in rev-vdW-DF2, 0.49 (43%) in r²SCAN+rVV10, 0.33 (29%) in optB88-vdW and 0.29 (25%) in RPBE. In rev-vdW-DF2, all of them were too strong. RPBE's error is mostly that of NH₃ and two alkanes, which it binds too weakly or not at all. In rev-vdW-DF2, 7 differences between them of over 0.2 eV (0.61 on average) were 25% off, and 100% had the right sign. So rev-vdW-DF2 missed our pass mark (0.2 eV and 25%, with differences under 50% off and 85% right in sign). Trends between faces are barely tested. No measured case had a halogen, a precursor or a large ligand, or was on Mo or a compound.", "A random 75 early fragments were searched again, about three times as hard and from another seed. In rev-vdW-DF2 that found a state over 0.1 eV lower (3% of a mean formation energy) in 6 of them, by at most 0.8 eV. The larger ones among them had had about 50 to 65 starts on PET-MAD, where later ones have 112."], "adsorption_energy_eV": {"reaction": "CH3I(g) → CH3I*", "rev-vdW-DF2": -0.82, "r²SCAN+rVV10": -0.89, "optB88-vdW": -0.86, "RPBE": -0.23, "range": "0.66 eV, 94% of their mean size (0.07 eV without RPBE)", "signs": "agree"}, "formation_energy_eV": {"reaction": "CH4(g) + HI(g) → CH3I* + H2(g)", "rev-vdW-DF2": -0.16, "r²SCAN+rVV10": -0.16, "optB88-vdW": -0.23, "RPBE": 0.5, "range": "0.73 eV, 278% of their mean size (0.07 eV without RPBE)", "signs": "differ, but only by RPBE's"}, "desorption": {"about": "Whole, by detailed balance with an ideal gas, assuming that every collision sticks with no barrier, on 15 sites a nm². It may react sooner. The adsorbate's atoms vibrate harmonically on a rigid slab, with imaginary modes and those under 50 cm⁻¹ raised to that, which understates the entropy of what is loosely bound.", "°C": [200, 300, 400], "rev-vdW-DF2_zero_point_change_on_adsorbing_eV": 0.02, "free_energy_of_adsorption_at_10_Pa_eV": {"rev-vdW-DF2": [0.31, 0.53, 0.75], "r²SCAN+rVV10": [0.24, 0.46, 0.68], "optB88-vdW": [0.26, 0.49, 0.7], "RPBE": [0.9, 1.12, 1.33]}, "log10_rate_constant_per_s": {"rev-vdW-DF2": [7.1, 8.5, 9.4], "r²SCAN+rVV10": [6.4, 7.9, 8.8], "optB88-vdW": [6.7, 8.1, 9.0], "RPBE": [13.4, 13.6, 13.7], "range": [7.0, 5.7, 4.9], "range_without_RPBE": [0.7, 0.6, 0.6]}}, "in_rev-vdW-DF2": {"bonded": "I to 1 Co", "bonds_to_the_slab_Å": {"I5–Co(s)": [2.61]}, "own_bonds_Å": {"C1–H2": 1.09, "C1–H3": 1.09, "C1–H4": 1.09, "C1–I5": 2.17}, "bader_charge_e": 0.13, "bader_charges_e": {"C1": -0.17, "H2": 0.05, "H3": 0.06, "H4": 0.06, "I5": 0.12}, "work_function_eV": {"clean": 5.09, "with_it": 4.45}, "d_band_centre_of_the_bonded_atoms_when_clean_eV": -1.17, "largest_move_of_a_slab_atom_Å": 0.15, "wavenumbers_cm-1": "32 36 42 88 93 127 481 859 860 1216 1395 1402 2976 3092 3103", "structure_Å": "C1 0.00 0.00 3.38; H2 0.01 -0.03 4.47; H3 0.72 -0.69 2.94; H4 0.11 1.01 2.98; I5 -1.96 -0.68 2.76; Co(s) -1.90 -0.66 0.15"}, "run_times": ["a search for a fragment's poses with the learned potential PET-MAD (95 atoms): 299 s on 16 vCPUs (Intel Xeon).", "relaxations with a learned potential, and not DFT (95 atoms): 14 s on one shared H100.", "rev-vdW-DF2 relaxation of a slab, 6 runs (90 to 95 atoms): 25 to 478 s each on 16 vCPUs (AMD EPYC, Intel Xeon).", "rev-vdW-DF2 single point on a slab, with a search for lower electronic states, 3 runs (90 to 95 atoms): 59 to 470 s each on 16 vCPUs (AMD EPYC, Intel Xeon).", "r²SCAN+rVV10 single point on a slab, with a search for lower electronic states, 2 runs (90 to 95 atoms): 132 to 467 s each on 16 vCPUs (AMD EPYC, Intel Xeon).", "optB88-vdW single point on a slab, with a search for lower electronic states, 2 runs (90 to 95 atoms): 80 to 154 s each on 16 vCPUs (Intel Xeon).", "RPBE single point on a slab, with a search for lower electronic states, 2 runs (90 to 95 atoms): 38 to 81 s each on 16 vCPUs (AMD EPYC).", "rev-vdW-DF2 force constants of an adsorbate by finite differences in the DFT code (95 atoms): 464 s on 16 vCPUs (Intel Xeon)."]}